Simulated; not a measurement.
{"property": "capture of carriers at a defect's level", "host": "SiGe, ordered as zinc blende (the real alloy is random)", "formula": "SiGe", "space_group": "F-43m", "defect": "Sn on a site of Ge next to an interstitial H", "symbol": "Sn_Ge–H_i", "level": "(0/-1)", "series": ["Capture at the levels of Sn_Ge–H_i in SiGe, ordered as zinc blende (the real alloy is random)", "Capture at the (0/-1) level of Sn_Ge in SiGe, ordered as zinc blende (the real alloy is random), alone and with a neighbouring defect", "Capture at the (0/-1) level of H_i in SiGe, ordered as zinc blende (the real alloy is random), alone and with a neighbouring defect"], "method": "Every value is calculated by DFT, and not measured, in our plane-wave PAW DFT code. Each is under its method's name: the screened hybrid HSE06; DD-r²SCAN, which is r²SCAN with a share of 1/ε∞ = 0.081 of unscreened exact exchange; the middle-range hybrid HISS; or plain r²SCAN, whose gap is too narrow. The cell has 216 sites, on r²SCAN's lattice, with a shifted 2×2×2 k-mesh and smooth cutoffs centred on 480 eV (HSE06 and HISS) and 510 eV (DD-r²SCAN and r²SCAN). The defect's runs and the band edges take large frozen cores for Ge. Each charge's start came from a search of many sites, shapes and spins in r²SCAN and HSE06, on an earlier build. HSE06 relaxed those starts. To find two states that a downhill path joins, one charge's structure is then given the other charge and relaxed. Each method relaxed both states at those spins, and followed each along the line through the minima, with closed shells kept unpolarised. Lower electronic states were searched for at both minima's structures, and not at the other points. The points take a looser SCF tolerance than the default, which moved a test's energy by under 0.2 meV. Where the carrier leaves its orbital on the defect, the difference of the two curves is extended as a straight line. Levels have Kumagai and Oba's correction (Phys. Rev. B 89, 195205), and count from that method's own band edges. Cross-sections follow Alkauskas, Yan and Van de Walle (Phys. Rev. B 90, 075202), on each method's anharmonic curves. All take HSE06's electron–phonon coupling with the bands within 26 meV of the edge, uncorrected for the cell's charge, and a point charge's Sommerfeld factor at HSE06's harmonic mean mass. That analysis is by our own code. There is no spin–orbit coupling, dispersion term, vibrational entropy or narrowing of the gap by vibrations.", "lab_check": {"result": "This kind missed most of the marks that were set before it was compared with measurements. Only its levels passed. The figures are HSE06's, mostly for Si, Ge and GaN, and no gate oxide or silicon nitride was checked.", "levels": "Passed in HSE06 and DD-r²SCAN, and missed in the other two. 55 of 57 were found, and missed by 0.13 eV on average (10% of the gap), and by up to 0.67. DD-r²SCAN's missed by 0.13, HISS's by 0.18 and r²SCAN's by 0.28. Differences within a host missed by 0.14 eV, which is 90% of their mean size, though those over 0.2 eV had the right sign in 93% of pairs. The only three in oxides (Ga₂O₃ and ZnO) were all about 0.4 eV too shallow (34 to 71% of their depth). HSE06's gaps of GaN and AlN are 8% too narrow, and the other hybrids' 5 to 16% too wide. Oxides' gaps may be further off.", "relaxation_energies": "Missed. 20 were too large by 0.17 eV on average (53% of the measured mean), as an offset and not a factor, and the other hybrids' were larger still. In GaN about 0.07 eV of that comes from how the measured ones are defined. Changes within a host were good to 28%, and those over 0.1 eV had the right sign in 96% of pairs. Ten phonon energies were 37% too low, largely as they leave out the ions beyond the cell.", "light": "Missed. All 16 energies were too low, by 0.45 eV on average (17%; DD-r²SCAN's missed by 12% and HISS's by 11%) and by up to 1.3 in ZnO, though changes over 0.2 eV within a host all had the right sign. Ten widths in GaN were within 11% on average, but their order was unreliable.", "cross_sections": "Missed badly. 30 of 44 got a value. The 16 that release under three times their relaxation energy were off by a median factor of 10, and by up to 10⁵. The other 14 were off by a median factor of about 6,000, and by up to 10¹⁰ or more, nearly all too low, as were all 7 at attractive centres.", "barriers": "Missed. The cross-sections' own had a value for only 11, which missed by 0.02 eV on average, or as much as their size. Of the 16 classical barriers on the curves, 8 were under 0.1 eV, and the rest were 0.12 to 2.3 eV. So a high barrier or a small cross-section here doesn't show that the real capture is slow."}, "known_error": "A random sample, of 69 levels of 25 defects, was repeated in HSE06 in a cell about twice as large, at one k-point. In gaps over 2 eV the levels moved by 0.3% of the gap on average, the relaxation energies by 1.5% of their mean and the barriers by 5% of theirs. In narrower gaps those were 1.3%, 7% and 27%, the last mostly in a few cases. Cross-sections typically moved under twofold, but at worst by over 10⁵ (in Ge). By the later, fuller set of those repeats, about one in nine distances between the minima, and one in seven Huang–Rhys factors, moved by 10% or more. Searching 26 crossings in all coordinates changed their barriers by about 20% of their mean, and lowered 5 by over 0.1 eV. In a small cell, VASP's HSE06 repeated 172 sums of the two relaxation energies to 0.3% of their mean in the wider gaps, and to 0.5% in the narrower. In one more it ended in another electronic state, and was 55% higher. A barrier that rests on an extended curve is rough. Searching 61 defects again, with three times the random moves, found a lower state at 7 of their 183 stable charges (4%).", "definitions": "Q is the mass-weighted distance along the straight line from the higher charge's minimum (x = 0) to the lower's (x = 1). A charge's relaxation energy is its energy at the other's structure above its own minimum. Its phonon energy is from the cell's curvature along Q about that minimum, and its Huang–Rhys factor counts the phonons in its relaxation. A barrier on the curves is the least classical energy at which the two states meet, with the carrier at its band's edge. Tunnelling or a crossing off the line can make a real activation energy far lower, and a repulsive centre's field adds to it. Marcus's is (released − λ)²/4λ, for the mean relaxation energy λ, where the two are within twofold. A capture is inverted if it releases more than the final charge's relaxation energy. Light's energies are vertical ones, between the level and that band's edge. They're given where they lie in the gap and both charges keep the carrier on the defect, and don't show that it glows. A width is at half height, for a Gaussian. It takes one vibration along the line for all those in the cell, and so is narrower than they would give wherever soft and stiff ones both take part. A cross-section is for direct capture by many phonons alone, into one final structure, and is the coefficient over √(3kT/m), with the density-of-states mass. It leaves out capture through excited or hydrogen-like states, other vibrations, Auger capture and light, so a real one can be far larger. The carrier is taken to be in its band, though many oxides trap holes by themselves. A host's atom between the sites, with an empty site beside it, has sometimes just swung aside by about 1 Å, with its bonds whole. A small v is a vacancy.", "notes_with_values_in_HSE06_unless_they_name_another_method": ["Some of these results are doubtful; see the notes after them."], "band_gap_eV": {"HSE06": 1.09, "DD-r²SCAN": 1.1, "HISS": 1.35, "r²SCAN": 0.77}, "level_above_valence_band_eV": {"HSE06": 0.36, "DD-r²SCAN": 0.37, "HISS": 0.54, "r²SCAN": 0.21}, "distance_between_the_minima_u½Å": {"HSE06": 1.81, "DD-r²SCAN": 1.75, "HISS": 1.95, "r²SCAN": 1.55}, "longest_move_of_an_atom_Å": {"HSE06": 0.12, "DD-r²SCAN": 0.12, "HISS": 0.14, "r²SCAN": 0.1}, "states": [{"charge": 0, "net_spin_μB": 1, "structure_in_HSE06": "One H lies between the sites, with 1 Si at 1.56 Å. One Sn lies on a 4-fold site of Ge, with 4 Si at 2.56 to 2.86 Å. Those two atoms are 4.42 Å apart.", "relaxation_energy_eV": {"HSE06": 0.1, "DD-r²SCAN": 0.09, "HISS": 0.12, "r²SCAN": 0.07}, "phonon_energy_meV": {"HSE06": 16, "DD-r²SCAN": 16, "HISS": 16, "r²SCAN": 16}, "Huang_Rhys_factor": {"HSE06": 6.3, "DD-r²SCAN": 5.8, "HISS": 7.4, "r²SCAN": 4.6}}, {"charge": -1, "net_spin_μB": 0, "structure_in_HSE06": "One H lies between the sites, with 1 Si at 1.61 Å. One Sn lies on a 4-fold site of Ge, with 4 Si at 2.56 to 2.73 Å. Those two atoms are 4.34 Å apart.", "relaxation_energy_eV": {"HSE06": 0.12, "DD-r²SCAN": 0.11, "HISS": 0.15, "r²SCAN": 0.09}, "phonon_energy_meV": {"HSE06": 18, "DD-r²SCAN": 18, "HISS": 19, "r²SCAN": 18}, "Huang_Rhys_factor": {"HSE06": 6.8, "DD-r²SCAN": 6.2, "HISS": 8.1, "r²SCAN": 5.0}}], "electron_capture": {"reaction": "Sn_Ge–H_i(0) + e⁻ → Sn_Ge–H_i(-1)", "centre": "neutral", "energy_released_eV": {"HSE06": 0.73, "DD-r²SCAN": 0.73, "HISS": 0.81, "r²SCAN": 0.57}, "barrier_rests_on_an_extended_curve_in": "HSE06, DD-r²SCAN and HISS", "barrier_on_the_curves_eV": {"HSE06": 0.7, "DD-r²SCAN": 0.84, "HISS": 0.62, "r²SCAN": 0.56}, "Marcus's_barrier_eV": {"HSE06": 0.87, "DD-r²SCAN": 0.97, "HISS": 0.84, "r²SCAN": 0.73}, "emitted_light_eV": {"HSE06": 0.61, "DD-r²SCAN": 0.62, "HISS": 0.66, "r²SCAN": 0.48}, "its_width_at_0_K_eV": {"HSE06": 0.11, "DD-r²SCAN": 0.1, "HISS": 0.13, "r²SCAN": 0.1}, "absorbed_light_that_frees_the_carrier_eV": {"HSE06": 0.83, "DD-r²SCAN": 0.82, "HISS": 0.93, "r²SCAN": 0.64}, "doubts_on_the_cross_section": "In HSE06 the capture releases over three times its relaxation energy, where one vibration gives far too little, and other routes usually take over.", "direct_multiphonon_cross_section_at_300_K_cm²": {"HSE06": 2e-23, "DD-r²SCAN": 1.1e-24, "HISS": 8.7e-23, "r²SCAN": 1.1e-21}, "its_range_among_the_hybrids_in_decades": 1.9, "in_HSE06": {"coupling_eV_per_u½Å": 0.0079, "coupling_taken_at": "Sn_Ge–H_i(-1)", "Sommerfeld_factor_at_300_K": 1.0, "coefficient_at_300_K_cm³_per_s": 4.1e-16, "cross_section_cm²": {"150 K": "under 1e-24", "450 K": 2.9e-21}, "its_activation_energy_near_300_K_eV": 0.33}}, "hole_capture": {"reaction": "Sn_Ge–H_i(-1) + h⁺ → Sn_Ge–H_i(0)", "centre": "attractive", "energy_released_eV": {"HSE06": 0.36, "DD-r²SCAN": 0.37, "HISS": 0.54, "r²SCAN": 0.21}, "barrier_rests_on_an_extended_curve_in": "HSE06, DD-r²SCAN and r²SCAN", "barrier_on_the_curves_eV": {"HSE06": 0.32, "DD-r²SCAN": "0.3 to 0.4, by where the extension begins", "HISS": 1.75, "r²SCAN": 0.07}, "Marcus's_barrier_eV": {"HSE06": 0.15, "DD-r²SCAN": 0.17, "HISS": 0.3, "r²SCAN": 0.05}, "emitted_light_eV": {"HSE06": 0.26, "DD-r²SCAN": 0.27, "HISS": 0.42, "r²SCAN": 0.13}, "its_width_at_0_K_eV": {"HSE06": 0.09, "DD-r²SCAN": 0.09, "HISS": 0.1, "r²SCAN": 0.08}, "absorbed_light_that_frees_the_carrier_eV": {"HSE06": 0.48, "DD-r²SCAN": 0.48, "HISS": 0.69, "r²SCAN": 0.29}, "doubts_on_the_cross_section": "In HSE06 the capture releases over three times its relaxation energy, where one vibration gives far too little, and other routes usually take over. An attractive centre often captures much faster through its hydrogen-like states.", "direct_multiphonon_cross_section_at_300_K_cm²": {"HSE06": 1.2e-16, "HISS": 1.1e-21, "r²SCAN": 3.3e-14}, "its_range_among_the_hybrids_in_decades": 5.0, "in_HSE06": {"coupling_eV_per_u½Å": 0.023, "coupling_taken_at": "Sn_Ge–H_i(0)", "Sommerfeld_factor_at_300_K": 5.4, "coefficient_at_300_K_cm³_per_s": 2.1e-09, "cross_section_cm²": {"150 K": 8.7e-18, "450 K": 6.1e-16}, "its_activation_energy_near_300_K_eV": 0.11}}, "agreement_between_methods": {"the_level_lies": {"in the gap's lower half": "HSE06, DD-r²SCAN, HISS and r²SCAN"}, "the_lower_barrier_on_the_curves_is": {"the hole's": "HSE06 and r²SCAN", "the electron's": "HISS"}, "the_electron's_capture_is": {"inverted": "HSE06, DD-r²SCAN, HISS and r²SCAN"}, "the_hole's_capture_is": {"inverted": "HSE06, DD-r²SCAN, HISS and r²SCAN"}, "range_of_λ_among_the_hybrids_as_percent_of_its_mean": 30}, "atoms_in_HSE06": {"orbital_that_takes_the_carrier": "By Löwdin's projections at x = 0.5 and one k-point, which can make like atoms differ, it has 30% on Sn1 (mostly p) and 9% on H1 (mostly s), and 10% on the half of the atoms that is furthest from the defect.", "bonds_and_near_distances_that_change_most_Å_from_0_to_-1": ["Si1–Sn1 2.861 → 2.730", "Si1–H1 1.557 → 1.614", "Ge2–Si1 2.394 → 2.374", "Ge3–Si1 2.394 → 2.374", "Si1–Ge1 2.394 → 2.374", "Si6–Ge6 2.405 → 2.390"], "columns": "atom | place at x = 0, in Å from the defect's middle | move to x = 1, in Å | moments at x = 0 and 1, in μB", "nearest_atoms": ["Sn1 | 1.27 -1.27 1.27 | -0.07 0.07 -0.07 | 0.27 0.00", "H1 | -1.27 1.27 -1.27 | -0.03 0.03 -0.03 | 0.06 0.00", "Si1 | -0.38 0.38 -0.38 | 0.01 -0.01 0.01 | 0.08 0.00", "Si2 | -2.82 2.82 0.00 | 0.00 0.00 -0.03 | 0.02 0.00", "Si3 | 0.00 2.82 -2.82 | -0.03 0.00 0.00 | 0.02 0.00", "Si4 | -2.82 0.00 -2.82 | 0.00 0.03 0.00 | 0.02 0.00", "Si5 | 2.79 0.12 2.79 | -0.01 -0.06 -0.01 | 0.03 0.00", "Si6 | -0.12 -2.79 2.79 | 0.06 0.01 -0.01 | 0.03 0.00", "Si7 | 2.79 -2.79 -0.12 | -0.01 0.01 0.06 | 0.03 0.00", "Ge1 | -1.47 1.47 1.46 | 0.00 0.00 -0.03 | 0.04 0.00", "Ge2 | 1.46 1.47 -1.47 | -0.03 0.00 0.00 | 0.04 0.00", "Ge3 | -1.47 -1.46 -1.47 | 0.00 0.03 0.00 | 0.04 0.00", "Ge4 | -1.40 4.17 -1.40 | -0.01 0.01 -0.01 | 0.01 0.00", "Ge5 | -4.17 1.40 -1.40 | -0.01 0.01 -0.01 | 0.01 0.00", "Ge6 | 1.35 -4.13 4.13 | 0.00 -0.01 0.01 | 0.02 0.00"]}, "curves_in_HSE06": {"columns": "x | Q in u½Å | the cell's energy in eV above its own minimum, of Sn_Ge–H_i(0) | of Sn_Ge–H_i(-1). Brackets mark a point that the curve leaves out, as one charge's electrons are changing their state there or before it, and a dash one that wasn't obtained.", "points": ["-4.92 | -8.92 | 2.587 | (3.558)", "-3.64 | -6.60 | 1.405 | (2.302)", "-2.42 | -4.39 | 0.609 | 1.300", "-1.18 | -2.14 | 0.142 | 0.547", "0.00 | 0.00 | 0.000 | 0.119", "0.25 | 0.45 | 0.006 | 0.068", "0.50 | 0.91 | 0.025 | 0.031", "0.75 | 1.36 | 0.056 | 0.008", "1.00 | 1.81 | 0.100 | 0.000", "2.08 | 3.77 | 0.440 | 0.149", "3.14 | 5.70 | (1.003) | 0.623", "4.14 | 7.50 | – | 1.432", "5.10 | 9.25 | – | 2.644"]}, "host_crystal": {"primitive_cell_Å": ["2.7734 -2.7734 0.0000", "-2.7734 0.0000 -2.7734", "2.7734 2.7734 0.0000"], "supercell_matrix": [[3, 6, 3], [3, 0, 3], [3, 0, -3]], "nearest_image_Å": 16.6, "means_over_directions_in_HSE06": {"optical_permittivity": 12.37, "static_permittivity": 12.4}, "masses_of_one_band_and_valley_in_HSE06": {"electron": {"density_of_states": 0.33, "harmonic_mean": 0.26}, "hole": {"density_of_states": 0.46, "harmonic_mean": 0.16}}}, "notes_on_the_results": {"notes_with_values_in_HSE06_unless_they_name_another_method": ["Sn_Ge–H_i(0) is never the lowest charge (a negative U), by at least 0.10 eV: +1 and -1 are equal at 0.46 eV from the valence band's edge."]}, "run_times": ["HSE06 relaxation and search for lower electronic states in our DFT code, 3 runs (217 atoms): 45 to 70 s each on one H100.", "HSE06 in our DFT code: both charges' relaxations, the points of both curves, and the searches for lower electronic states (217 atoms): 596 s on one H100.", "HSE06 relaxation of the perfect supercell, and band edges in the primitive cell, in our DFT code (216 atoms): 21 s on one H200.", "HSE06 electron–phonon couplings with the band edges in our DFT code (217 atoms): 597 s on one H100.", "DD-r²SCAN in our DFT code: both charges' relaxations, the points of both curves, and the searches for lower electronic states (217 atoms): 763 s on one H100.", "DD-r²SCAN relaxation of the perfect supercell, and band edges in the primitive cell, in our DFT code (216 atoms): 23 s on one H200.", "HISS in our DFT code: both charges' relaxations, the points of both curves, and the searches for lower electronic states (217 atoms): 613 s on one H100.", "HISS relaxation of the perfect supercell, and band edges in the primitive cell, in our DFT code (216 atoms): 36 s on one H200.", "r²SCAN in our DFT code: both charges' relaxations, the points of both curves, and the searches for lower electronic states (217 atoms): 4,737 s on 32 vCPUs (Intel Xeon 6975P-C).", "r²SCAN relaxation of the perfect supercell, and band edges in the primitive cell, in our DFT code (216 atoms): 63 s on 32 vCPUs (AMD EPYC)."]}